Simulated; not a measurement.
{"formula": "AgScTe2", "space_group": "P2/m", "property": "Bader charges", "method": {"name": "r²SCAN+rVV10, with Bader's analysis of the density", "program": "our DFT code", "known_error": "In our tests on over 100 crystals, our DFT code's and VASP's mean charges of an element differed by 0.01 e in the median, and by about 0.3 e at most, in perchlorates, where our DFT code's match a calculation with all the electrons."}, "notes": ["A Bader charge is not an oxidation state: in a salt it's usually smaller, and in an alloy it also counts how the atoms share the space.", "Our own script averages the atoms' charges, and gives any maximum of the density on a bond between two like atoms of a non-metal or metalloid to those atoms.", "The values leave out spin–orbit coupling.", "The remaining notes are on the crystal's structure and ground state.", "r²SCAN+rVV10 puts Cu's and Ag's filled d levels too high, so such a compound's gap is typically 0.6 to 1.1 eV too narrow, and can close.", "With spin–orbit coupling a gap in r²SCAN+rVV10 is usually too narrow, so it needn't be nearer the real one than the gap without."], "caution": "The crystal's structure or ground state is in some doubt; see the notes after the results.", "structure": {"cell": {"a": 7.315, "b": 4.242, "c": 7.366, "beta": 90.44}, "sites": [["Ag", "2m", 0.3239, 0, 0.5886], ["Sc", "1a", 0, 0, 0], ["Sc", "1e", 0.5, 0.5, 0], ["Te", "2m", 0.33, 0, 0.2175], ["Te", "2n", 0.1565, 0.5, 0.7736]], "relaxed_in": "r²SCAN+rVV10", "starting_structure": "a calculated one from the Alexandria database"}, "values": {"mean_charges_e": {"Ag": 0.21, "Sc": 1.69, "Te": -0.95}, "mean_basin_volumes_Å3": {"Ag": 23.3, "Sc": 12.0, "Te": 39.5}}, "ground_state": {"method": "r²SCAN+rVV10", "program": "our DFT code", "energy_above_hull_meV_per_atom": 43, "magnetic_order": "none"}, "notes_on_the_results": {"notes": ["The remaining notes are on the crystal's structure and ground state.", "Another structure of this formula, one built by analogy with a form of AgScSe₂, in space group P-3m1, lies 39 meV per atom below the crystal."]}, "run_times": {"this_property": ["Our DFT code, r²SCAN+rVV10 single point with Bader charges (8 atoms, 168 k-points): 33 s on 4 vCPUs (Intel Xeon)."]}}